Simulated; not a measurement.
{"formula": "Sr3Ca2", "space_group": "R-3m", "property": "altermagnetism and spin splitting", "method": {"name": "r²SCAN", "program": "dft", "known_error": "Its classing of a given order agreed with a second analysis for all 137 antiferromagnets in our tests, so it is as sure as the calculated order and structure."}, "caution": "The crystal's structure or ground state is in some doubt; see the notes after the results.", "structure": {"cell": {"a": 4.152, "c": 51.553}, "sites": [["Sr", "3a", 0, 0, 0], ["Sr", "6c", 0, 0, 0.2018], ["Ca", "6c", 0, 0, 0.3992]], "relaxed_in": "r²SCAN", "starting_structure": "a calculated one from the Alexandria database"}, "values": {"is_altermagnet": false}, "ground_state": {"method": "r²SCAN", "program": "dft", "energy_above_hull_meV_per_atom": 21, "magnetic_order": "antiferromagnetic"}, "notes_on_the_results": {"notes": ["In the calculated order, spins are parallel out to 16.61 Å, and opposed in all of the Sr1–Sr1 pairs at 17.35 Å and in all at 17.84 Å. An element's sites are numbered as they come in the structure. The real crystal's pattern can be another.", "It isn't an altermagnet, since a translation takes one spin's atoms to the other's, which makes the two spins' bands the same at every k-point. None of the orders that were searched is one.", "The remaining notes are on the crystal's structure and ground state.", "Only some starts reach its moments, and DFT often gives such a metal moments that the real one lacks, so this one's may not be real."]}}